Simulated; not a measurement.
{"formula": "FePd5", "space_group": "P-62m", "property": "Raman spectrum", "method": {"name": "harmonic modes at Γ, from force constants by displacements in r²SCAN", "program": "The DFT code, with our own scripts for the modes and their symmetries", "known_error": "In our tests on 8 metals, half of 23 measured Raman lines were met within 2.1%, but three were 13 to 15% off."}, "notes": ["The lines' areas aren't calculated.", "Scattering by magnons is left out.", "The k-points can move a metal's low modes far: in our tests a denser mesh raised one by half in one metal, and made a large imaginary one real in another.", "The remaining notes are on the crystal's structure and ground state.", "r²SCAN puts the magnetic metals Cr, Fe and Co too low in energy beside many of their compounds, so one that has been made can seem unstable, most of all where that element is among its competing phases.", "r²SCAN can give a metal moments that are too large, or that the real one lacks, and can choose the wrong order."], "caution": "Some of these results are doubtful; see the notes after them.", "structure": {"cell": {"a": 4.758, "c": 4.468}, "sites": [["Fe", "1a", 0, 0, 0], ["Pd", "2c", "1/3", "2/3", 0], ["Pd", "3g", 0.329, 0, 0.5]], "relaxed_in": "r²SCAN", "starting_structure": "a calculated one from the Alexandria database"}, "values": {"lines_allowed_by_symmetry": 6, "strongest_line_cm-1": null, "strongest_line_percent_of_area": null, "strongest_line_efficiency_1e-9_per_cm_per_sr": null, "total_efficiency_1e-9_per_cm_per_sr": null, "lines": [{"frequency_cm-1": 99, "symmetry": "E′", "kinetic_energy_and_motion": "Pd 92%"}, {"frequency_cm-1": 138, "symmetry": "E″", "kinetic_energy_and_motion": "Pd 100%"}, {"frequency_cm-1": 144, "symmetry": "E′", "kinetic_energy_and_motion": "Fe 79%, Pd 21%"}, {"frequency_cm-1": 164, "symmetry": "E′", "kinetic_energy_and_motion": "Pd 97%"}, {"frequency_cm-1": 193, "symmetry": "A1′", "kinetic_energy_and_motion": "Pd 100%"}, {"frequency_cm-1": 203, "symmetry": "E′", "kinetic_energy_and_motion": "Pd 99%"}], "optical_modes_by_where_symmetry_allows_them": {"Raman": "A1′ + E″", "infrared": "2A2″", "Raman and infrared": "4E′", "neither Raman nor infrared": "A1″ + A2′"}}, "ground_state": {"method": "r²SCAN", "program": "dft", "energy_above_hull_meV_per_atom": 28, "magnetic_order": "ferromagnetic"}, "notes_on_the_results": {"notes": ["In r²SCAN the crystal has no gap, so any laser would be in resonance.", "A separate calculation of its harmonic spectrum, by frozen waves, found no imaginary mode at its own wavevectors.", "The remaining notes are on the crystal's structure and ground state.", "The crystal lies 28 meV per atom above another structure of this formula, one from Alexandria in space group Cmmm."]}, "run_times": {"this_property": ["r²SCAN finite-difference Γ-point phonons with their ground state (6 atoms, 11×11×11 k-mesh, spin-polarised): 10 min on 16 vCPUs (Intel Xeon)."]}}